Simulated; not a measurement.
{"formula": "K2MgV3F12", "space_group": "C2/m", "property": "band gap", "method": {"name": "HSE06, without phonons or spin–orbit coupling", "program": "dft", "known_error": "In our tests HSE06 and r²SCAN disagreed on which magnets are half-metals, as on Co₂MnSi and Co₂FeSi, and we have no test of one spin's gap against measurement."}, "notes": ["HSE06 exaggerates a metal's splitting of the spins, and can make a half-metal of one that really has no such gap, or no moments.", "The calculation keeps the crystal's symmetry, so it could miss a gap that needs orbitals or charges to order, or atoms to pair.", "The remaining notes are on the crystal's structure and ground state.", "r²SCAN+U can choose the wrong magnetic order, or give one to a crystal that really has none.", "With a U, an order of the d orbitals can distort a crystal far more than it really does."], "caution": "The crystal's structure or ground state is in some doubt; see the notes after the results.", "structure": {"cell": {"a": 12.634, "b": 7.34, "c": 7.339, "beta": 124.43}, "sites": [["K", "4i", 0.3344, 0, 0.671], ["Mg", "2a", 0, 0, 0], ["V", "2c", 0, 0, 0.5], ["V", "4e", 0.25, 0.25, 0], ["F", "4i", 0.0627, 0, 0.3164], ["F", "4i", 0.3199, 0, 0.0666], ["F", "8j", 0.1258, 0.1947, 0.0756], ["F", "8j", 0.1292, 0.1863, 0.6759]], "relaxed_in": "r²SCAN+U (U = 1 eV on V)", "starting_structure": "a calculated one from the Alexandria database"}, "values": {"band_gap_eV": 0.0, "gap_of_one_spin_eV": 7.99, "sizes_of_the_largest_moments_within_atomic_spheres_μB": {"V": 1.9}}, "ground_state": {"method": "r²SCAN+U", "program": "dft", "energy_above_hull_meV_per_atom": 26, "band_gap_eV": 0.0, "magnetic_order": "ferromagnetic", "kind_of_order_is_decided_in_this_method": false}, "notes_on_the_results": {"notes": ["The bands touch, cross or nearly do, so any gap is under 0.05 eV.", "The band edges aren't followed once the gap has closed, so how far the bands overlap or have crossed is unknown.", "It is a half-metal in HSE06: the minority spin has a gap of 7.99 eV, with the Fermi level about 6.1 eV above the gap's lower edge.", "In r²SCAN+U it is a half-metal too.", "The remaining notes are on the crystal's structure and ground state.", "The crystal's relaxation began in space group R-3m with 18 atoms in the primitive cell, and didn't keep that symmetry.", "The magnetic order is undecided, since the lowest states are too close to rank with confidence.", "The ground state's Fermi level lies about 0.2 eV above a gap of about 0.4 eV, with 1 electron between them for every 18 atoms, and about 0.3 eV below a gap of about 1.2 eV, with 2 holes between them for every 18 atoms.", "The crystal comes out as a metal with its U, which suits insulators: a U favours moments, and an order of charges or orbitals that would open a gap can be missed."]}, "run_times": {"this_property": ["HSE06 single point with band energies, 2 runs (18 atoms, 60 k-points, bands at 9 k-points, spin-polarised): 48 to 89 s each on 16 vCPUs (AMD EPYC).", "PBEsol+U single point, 2 runs (18 atoms, 2×2×2 k-mesh, spin-polarised): 9 to 14 s each on 4 vCPUs (Intel Xeon).", "PBEsol+U search for the lowest filling of the orbitals (18 atoms, 2×2×2 k-mesh, spin-polarised, light settings): 4.0 min on 4 vCPUs (Intel Xeon).", "Together these used 54 vCPU-minutes."]}}